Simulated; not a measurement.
{"formula": "Tl3VS4", "space_group": "I-43m", "property": "relaxed structure and ground state", "method": {"name": "PBE", "program": "VASP 6.6.1", "in_general": "The crystal is relaxed with density functional theory in VASP, a plane-wave PAW code, using PBE, a GGA functional, with spin. DFT starts from a learned potential's guess (PET-MAD or PET-OMat) where that lies near the starting structure, and from the starting structure too where the guess goes far. A few collinear magnetic orders are tried wherever a moment survives, and the relaxation keeps the starting symmetry unless such an order lowers it. All this is at 0 K, for perfectly ordered crystals, without zero-point energy, spin–orbit coupling, a Hubbard U or long-range dispersion forces. VASP gives the energies, forces and stresses, and our own optimiser moves the atoms and the cell, with the stress corrected for the finite cutoff.", "caveats": ["Spin–orbit coupling, which is left out, may narrow this gap. In our tests on 202 insulators with thallium, pooled over methods from PBE and r²SCAN to hybrids and G₀W₀, it took 0.15 eV off the gap in the median, and up to 1.0."]}, "values": {"volume_Å3_per_atom": 28.3, "density_g_per_cm3": 5.81, "formation_energy_eV_per_atom": -0.62, "band_gap_eV": 1.97, "least_direct_gap_eV": 1.97, "magnetic_order": "none"}, "structure": {"cell": {"a": 7.679}, "sites": [["Tl", "6b", 0, 0.5, 0.5], ["V", "2a", 0, 0, 0], ["S", "8c", 0.1629, 0.1629, 0.1629]], "relaxed_in": "PBE", "starting_structure": "a measured one from the Crystallography Open Database", "before_relaxation": {"space_group": "I-43m", "cell": {"a": 7.504}, "sites": [["Tl", "6b", 0, 0.5, 0.5], ["V", "2a", 0, 0, 0], ["S", "8c", 0.167, 0.167, 0.167]]}}, "measured": ["Measured at an unlisted temperature: a = 7.504 Å (Comptes Rendus Hebdomadaires des Seances de l'Academie des Sciences, Serie C, Sciences Chimiques 287, 47, 1978; COD 1530958). The relaxed volume is 7.2% larger. In the measured cell, the relaxed fractional coordinates put every atom within 0.06 Å of its measured place."], "notes_on_the_results": {"notes": ["Relaxed Tl₃VS₄: space group I-43m, 8 atoms in the primitive cell, 28.30 Å³ per atom, 5.81 g/cm³", "Neighbours: Tl has 4 S at 3.14 Å [TlS₄, with angles of 69 and 133°]. V has 4 S at 2.17 Å [VS₄ tetrahedron]. S has 1 V at 2.17 Å and 3 Tl at 3.14 Å. The shortest Tl–Tl distance is 3.84 Å and Tl–V 3.84 Å.", "Formation energy: −0.620 eV per atom, from hcp Tl (space group P6_3/mmc), bcc V (space group Im-3m) and orthorhombic S₈ (space group Fddd).", "Magnetism: no moments survive from a start with parallel spins.", "Band gap (PBE): 1.97 eV, direct, at N. Spin–orbit coupling, which is left out, may narrow this gap. In our tests on 202 insulators with thallium, pooled over methods from PBE and r²SCAN to hybrids and G₀W₀, it took 0.15 eV off the gap in the median, and up to 1.0."]}, "run_times": {"this_calculation": ["VASP, PBE single point (8 atoms, 3×3×3 k-mesh, spin-polarised, light settings): 23 s on 16 vCPUs (AMD EPYC).", "The learned potential PET-OMat, finite-difference Hessian to precondition DFT's relaxation, 2 runs (8 atoms): 13 to 14 s each on 4 vCPUs (AMD EPYC).", "VASP, PBE relaxation, 2 runs (8 atoms): 45 s (3×3×3 k-mesh, 4 steps) and 87 s (5×5×5 k-mesh, 3 steps) on 16 vCPUs.", "VASP, PBE single point with band energies (8 atoms, 4×4×4 k-mesh, bands at 71 k-points): 1.7 min on 16 vCPUs (Intel Xeon).", "Together these used 70 vCPU-minutes."]}}